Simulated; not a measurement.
{"formula": "SrCa3Te4", "space_group": "Cmmm", "property": "point defect", "of": {"defect": "La on Ca's site", "site": ["Ca", "4f", 0.25, 0.25, 0.5]}, "method": {"name": "r²SCAN+rVV10 supercell at one k-point, searched from several starting structures in PBEsol, corrected for its size, and set against HSE06's band edges", "program": "VASP 6.6.1, with our DFT code for the band edges and the permittivity, and pydefect 0.10.1 for the correction"}, "notes": ["Only the nearest neighbours are listed, so longer bonds may be left out.", "The remaining notes are on the crystal's structure and ground state.", "The gap in r²SCAN+rVV10 is typically 20 to 30% too narrow, by our tests.", "With spin–orbit coupling a gap in r²SCAN+rVV10 is usually too narrow, so it needn't be nearer the real one than the gap without."], "caution": "Some of these results are doubtful; see the notes after them.", "structure": {"cell": {"a": 9.095, "b": 12.858, "c": 4.545}, "sites": [["Sr", "2a", 0, 0, 0], ["Ca", "2b", 0.5, 0, 0], ["Ca", "4f", 0.25, 0.25, 0.5], ["Te", "4h", 0.2586, 0, 0.5], ["Te", "4i", 0, 0.2543, 0]], "relaxed_in": "r²SCAN+rVV10", "starting_structure": "a calculated one from the Alexandria database"}, "values": {"host_band_gap_eV": 2.31, "stable_charges": [1, 0], "transition_levels": [{"charges": "+1/0", "above_valence_band_eV": null, "below_conduction_band_eV": null}], "formation_energy_with_fermi_level_at_valence_band_top_eV": {"+1": -1.64, "0": null}, "formation_energy_with_fermi_level_in_mid_gap_eV": -0.49, "growth_for_these_energies": {"favours_the_defect": "most", "chemical_potentials_from_elements_at_0_K_eV": {"La": 0.0, "Ca": -0.17}, "in_equilibrium_with": ["the phases into which the crystal would decompose, in its place", "solid CaTe from the Materials Project", "solid LaTe from the Materials Project"]}, "unpaired_electrons": {"+1": 0, "0": 1}}, "ground_state": {"method": "r²SCAN+rVV10", "program": "our DFT code", "energy_above_hull_meV_per_atom": 9, "magnetic_order": "none"}, "notes_on_the_results": {"notes": ["Charges from +1 to −1 were calculated, in a supercell of 48 atoms whose images lie 12.0 Å apart. There, at one mean-value k-point, away from Γ, VASP relaxed ten defect structures with PBEsol, and then, with r²SCAN+rVV10, the best at each charge that the defect held. A relaxation stops, often at its first step in the second functional, once it is predicted to gain under 4 meV more in the first or 8 meV in the second, and that gain is counted. One that runs out of steps may have up to 50 meV left. The size correction (after Kumagai and Oba) uses a static permittivity of 11.2. Of two sites it is on the one that is lowest at a charge of +1, by 0.04 eV in PBEsol. Its other charges were started only there, and on another site its levels may differ.", "Aligned by the mean electrostatic potential, HSE06's valence-band top lies 0.24 eV below r²SCAN+rVV10's, and its conduction-band bottom 0.16 eV above r²SCAN+rVV10's, whose gap is 1.91 eV with the supercell's settings. These values leave out spin–orbit coupling, which narrows the ground state's gap by 0.27 eV. Unless it is said below, a deep level stays put while those edges move, so its depth changes by that edge's shift.", "At a charge of 0 the electron has a wide orbital made of the band's own states, so that electron's energy is counted from the conduction-band bottom, and moves with it from r²SCAN to HSE06.", "At a charge of +1, it has 6 Te at 3.21 Å, where Ca had 6 Te at 3.22 Å. At a charge of 0, with one unpaired electron and 33% of the atoms' spin on one La, it has 6 Te at 3.22 Å, where Ca had 6 Te at 3.22 Å.", "These energies put the crystal 9 meV per atom above its competing phases of other formulas, which is within the functional's error, so it is taken as level with them, which narrows the chemical potentials' range or fixes them.", "Where La has a partly filled d or f shell, its levels are less sure, since r²SCAN misplaces such a shell. At a charge of −1 the extra electrons spread widely from each of the search's usual starting structures that settled in PBEsol, whose conduction band lies too low. So three distorted starting structures were relaxed again at a k-point where that band lies 0.60 eV higher. None gave a settled structure with those electrons localised in the gap. A DX centre isn't ruled out.", "At a charge of 0 the electron settles on La, whose empty 4f levels r²SCAN puts too low, so that charge's energy and levels aren't settled.", "These numbers aren't settled, and are only for information. With the Fermi level at the valence-band top, the formation energy came out at 0.56 eV at a charge of 0. Counted from the valence-band top, the runs put the level (+1/0) at 2.20 eV.", "With the Fermi level at the valence-band top, the formation energy is 3.06 eV at a charge of −1. By these runs that charge is never stable, and in a larger cell the defect may not keep it.", "With the Fermi level less than 1.64 eV above the valence-band top its energy is below zero, so it would form until it had pushed the Fermi level back."], "on_the_method": {"known_error": "Twenty donors' levels were 0.15 eV from measured ones on average, but the seven deeper than 0.1 eV were 0.4 off and the worst 1.4; formation energies were 0.5 eV off for Schottky and Frenkel pairs, nearly all in halides, and a like calculation of neutral oxygen vacancies was 0.8 eV off."}}, "run_times": {"this_property": ["Our DFT code, r²SCAN single point, 2 runs (8 atoms): 9 s (32 k-points) and 18 s (128 k-points) on 4 vCPUs (AMD EPYC).", "Our DFT code, r²SCAN single point with band energies, 2 runs (8 atoms, 32 k-points): 10 s (bands at 15 k-points) and 16 s (bands at 63 k-points) on 4 vCPUs (AMD EPYC).", "Our DFT code, HSE06 single point with band energies (8 atoms, 45 k-points, bands at 1 k-point): 47 s on 16 vCPUs (Intel Xeon).", "Our DFT code, r²SCAN single point with band energies (8 atoms, 105 k-points, bands at 4 k-points): 10 s on 4 vCPUs (Intel Xeon).", "Our DFT code, r²SCAN DFPT Γ-point phonons, permittivity and Born charges with their ground state (8 atoms, 54 k-points, further k-points of its own for the field's response): 1.9 min on 16 vCPUs (Intel Xeon).", "pydefect, finite-size charge corrections, 10 runs: 2 to 3 s each on 4 vCPUs, summing to 21 s.", "Its runs, timed or not, include those on the perfect crystal, and any on an element, but not those behind its hull of competing phases."]}}